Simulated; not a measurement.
{"material": "amorphous Si₂Tb₂O₇ on monolayer WSe₂", "family": "amorphous insulators on monolayer channels", "design": {"channel": "WSe2", "host": "Si", "guest": "Tb", "share": 0.5, "nitrogen": 0}, "what": "one periodic stack of amorphous Si₂Tb₂O₇ and monolayer WSe₂, with two interfaces", "formula": "Tb22W12H8O81Se24Si22", "method": "A stack is periodic, with one perfect trigonal prismatic sheet of 12 formula units between the two faces of a film of the insulator. The film was melted and quenched alone by the learned potential PET-MAD, with every mass set to 25 u, and four hydrogens on each face, which extra anions balance (two H₂O in an oxide). Restraints kept it within 21 Å, the anions apart, and each hydrogen on an anion near its face. That potential, with D3's dispersion, laid the sheet on the film and set the stack's height. Then r²SCAN+rVV10 relaxed its atoms for up to about eight steps at Γ, and r²SCAN at one other k-point lined up the sheet and the film's middle by the potentials at their atoms. The insulator's edges are medians over 6 cells of the glass alone, which PET-MAD quenched and r²SCAN relaxed. They are from PBE0 with 1/ε∞ of exact exchange, in one snapshot of PET-MAD's zero-point and 300 K vibrations. The sheet is cut from the 2H crystal, as r²SCAN+rVV10 relaxes that. Its edges are the free sheet's in HSE06, each moved as spin–orbit coupling moves r²SCAN's. The code is our DFT code, but for the crystal, the spin–orbit shifts and the glass's ε∞, which are VASP's.", "check_against_measurements": {"summary": "This method failed its check, against 20 barriers for holes by photoemission on MoS₂ and WS₂ of one or more layers. A change of insulator was 1.31 eV off (root mean square), where 0.5 was allowed and predicting no change gives 1.28. The values were 1.0 eV off, and the worst, one each of TiO₂ and ZnO, 2.5 eV. Three changes of channel on silica were 0.95 eV off, against 0.57. Six conduction edges by internal photoemission were from 0.4 eV too low to 1.4 eV too high. These figures are from before hydrogen was tethered to the anions in the melt. The channel's gap, which the barrier for electrons subtracts, is unchecked, as are the density, the permittivity and the bonds.", "properties": {}}, "known_limit": "Where our DFT code holds a lanthanide's 4f shell in the core, it uses pslibrary's PAW files with an added f projector. That projector was set by agreement with VASP, so a repeat in VASP isn't wholly independent.", "caveats": ["The barriers rest on the dipoles of the film's faces, which the potential and the assumed amount of hydrogen set, and the standard errors leave that out. The potential feels no long-range field, and nothing keeps a film unpolarised. So a stack's barriers are for the film's middle, between faces whose own can differ by 2 eV. An insulator that is grown on a sheet may meet it quite differently, and its screening of the sheet's gap isn't included.", "A stack has a gap if r²SCAN gives it over 0.3 eV at its one k-point. The others are averaged in, and the mean is unsound if they are the majority.", "The learned potential treated Tb as Y. DFT has Tb with its 4f shell in the core, so the edges leave out any 4f levels.", "By our own rule, a cell is partly crystallised if its cations' strongest Bragg peak is over half a perfect crystal's. Glassy ones have 0.15 to 0.4 of it, and some lie between.", "The hybrid's gaps of these glasses can miss those of real films by about 2 eV either way. Silica's is 9.9 eV against a measured 8.9 (Afanas'ev and Stesmans, 2000).", "The quick quench leaves defects in some films, such as molecules of water, or silicon with under four anions."], "against_photoemission": "This very pair wasn't compared. In the check's SiO₂ on multilayer WSe₂, the insulator's conduction edge over the channel's valence edge is 0.41 eV below one group's measured value. This design may miss by another amount.", "this_stack": {"electron_barrier_ev": 1.968, "hole_barrier_ev": 3.513, "r2scan_gap_at_one_k_point_ev": 2.292}, "mean_of_all_stacks": {"electron_barrier_ev": 2.011, "hole_barrier_ev": 3.469, "percent_with_a_gap": 100.0}, "partly_crystallised": false, "strongest_bragg_peak_of_the_cations": 0.216, "closest_pair_across_without_hydrogen": {"atoms": "Se–O", "angstrom": 3.01}, "hydrogens_on_no_anion": 0, "quench_ps": 14.4, "structure_from_learned_potential": {"lattice_angstrom": [[11.424, 0.0, 0.0], [-5.712, 9.894, 0.0], [0.0, 0.0, 25.623]], "sites_fractional": [["W", 0.1782, 0.661, 0.0551], ["Se", 0.8449, 0.3276, 0.9901], ["Se", 0.8452, 0.3275, 0.12], ["W", 0.3449, 0.993, 0.0545], ["Se", 0.0117, 0.6598, 0.9896], ["Se", 0.0115, 0.6615, 0.1199], ["W", 0.1795, 0.1602, 0.0546], ["Se", 0.8446, 0.8268, 0.9893], ["Se", 0.8456, 0.8275, 0.1192], ["W", 0.3459, 0.4947, 0.0551], ["Se", 0.0126, 0.1613, 0.9901], ["Se", 0.0117, 0.1606, 0.1185], ["W", 0.5115, 0.8272, 0.055], ["Se", 0.1793, 0.4948, 0.9903], ["Se", 0.1785, 0.4941, 0.1199], ["W", 0.5133, 0.328, 0.0554], ["Se", 0.1791, 0.9942, 0.9893], ["Se", 0.178, 0.9926, 0.1186], ["W", 0.6788, 0.6609, 0.0548], ["Se", 0.3477, 0.328, 0.991], ["Se", 0.3451, 0.3273, 0.1195], ["W", 0.8443, 0.993, 0.0544], ["Se", 0.5117, 0.6604, 0.99], ["Se", 0.5124, 0.661, 0.12], ["W", 0.6786, 0.1606, 0.0551], ["Se", 0.3449, 0.8264, 0.9898], ["Se", 0.345, 0.8275, 0.12], ["W", 0.8452, 0.4944, 0.0551], ["Se", 0.5124, 0.1613, 0.9902], ["Se", 0.5114, 0.1597, 0.1197], ["W", 0.0115, 0.8267, 0.0541], ["Se", 0.6786, 0.4941, 0.9901], ["Se", 0.679, 0.4952, 0.1202], ["W", 0.0118, 0.3286, 0.0547], ["Se", 0.6779, 0.9938, 0.9899], ["Se", 0.679, 0.9937, 0.1198], ["O", 0.2546, 0.7702, 0.7746], ["O", 0.1352, 0.6321, 0.6876], ["O", 0.7849, 0.7269, 0.832], ["O", 0.1684, 0.9237, 0.3404], ["O", 0.0797, 0.0914, 0.3149], ["O", 0.2185, 0.6605, 0.3095], ["O", 0.4331, 0.443, 0.6414], ["Si", 0.7446, 0.564, 0.7263], ["Si", 0.7266, 0.7801, 0.7854], ["O", 0.693, 0.4966, 0.6686], ["Tb", 0.7765, 0.9473, 0.3936], ["O", 0.1715, 0.1303, 0.2161], ["O", 0.0638, 0.068, 0.6821], ["O", 0.4594, 0.3375, 0.3371], ["Tb", 0.1927, 0.2457, 0.6277], ["O", 0.3828, 0.6464, 0.599], ["Si", 0.7725, 0.2582, 0.6844], ["Si", 0.0066, 0.2641, 0.5488], ["O", 0.593, 0.6299, 0.5738], ["O", 0.384, 0.4874, 0.8047], ["O", 0.0726, 0.4194, 0.3676], ["Tb", 0.7822, 0.621, 0.5906], ["O", 0.9447, 0.5285, 0.3247], ["O", 0.7325, 0.3293, 0.3771], ["Tb", 0.3409, 0.4143, 0.4733], ["O", 0.6936, 0.7217, 0.2485], ["O", 0.6102, 0.6946, 0.3819], ["O", 0.2622, 0.8493, 0.6076], ["O", 0.4716, 0.813, 0.4029], ["Si", 0.0764, 0.6501, 0.4563], ["Tb", 0.4698, 0.8433, 0.6477], ["Si", 0.2258, 0.6382, 0.7408], ["O", 0.6657, 0.955, 0.5906], ["Si", 0.3151, 0.9976, 0.5803], ["Si", 0.8137, 0.8656, 0.2675], ["Si", 0.6324, 0.3948, 0.5057], ["O", 0.6873, 0.6703, 0.7364], ["O", 0.0692, 0.2672, 0.264], ["O", 0.6099, 0.3789, 0.5679], ["Tb", 0.5871, 0.5733, 0.3094], ["O", 0.65, 0.1453, 0.8163], ["Tb", 0.1651, 0.6196, 0.5848], ["Si", 0.0948, 0.565, 0.3476], ["O", 0.9838, 0.147, 0.5904], ["O", 0.9064, 0.4071, 0.6988], ["O", 0.5807, 0.7725, 0.803], ["Tb", 0.6199, 0.8049, 0.5275], ["Tb", 0.8635, 0.2959, 0.4333], ["O", 0.4712, 0.6428, 0.4746], ["Tb", 0.5312, 0.2845, 0.6459], ["O", 0.9501, 0.1418, 0.4221], ["O", 0.5356, 0.9365, 0.4993], ["Tb", 0.2141, 0.3478, 0.3433], ["O", 0.4412, 0.2474, 0.2388], ["O", 0.3629, 0.6607, 0.7126], ["O", 0.0064, 0.8314, 0.5573], ["Si", 0.0951, 0.9035, 0.5067], ["Tb", 0.6432, 0.9843, 0.7599], ["O", 0.8242, 0.1584, 0.709], ["O", 0.2545, 0.0842, 0.6101], ["O", 0.2143, 0.2383, 0.418], ["O", 0.9384, 0.5114, 0.4476], ["O", 0.0446, 0.7794, 0.4621], ["O", 0.7417, 0.2499, 0.6235], ["O", 0.938, 0.8393, 0.2867], ["Tb", 0.8315, 0.9819, 0.6526], ["O", 0.3691, 0.4988, 0.2875], ["Si", 0.5133, 0.2642, 0.296], ["O", 0.3509, 0.04, 0.7887], ["O", 0.4754, 0.0857, 0.5906], ["Tb", 0.0668, 0.8875, 0.6456], ["O", 0.1487, 0.6796, 0.3976], ["Si", 0.5237, 0.9569, 0.4383], ["O", 0.6368, 0.8799, 0.6906], ["Si", 0.474, 0.6683, 0.4124], ["O", 0.1464, 0.242, 0.7993], ["O", 0.4039, 0.2669, 0.7173], ["Tb", 0.4113, 0.497, 0.7221], ["O", 0.4466, 0.9473, 0.716], ["Si", 0.7842, 0.4557, 0.3372], ["O", 0.8735, 0.2371, 0.5168], ["O", 0.9633, 0.6008, 0.6213], ["Tb", 0.3121, 0.8688, 0.3475], ["O", 0.2573, 0.974, 0.52], ["O", 0.7469, 0.5546, 0.5003], ["O", 0.1351, 0.5052, 0.7735], ["Si", 0.9718, 0.5663, 0.6822], ["O", 0.1987, 0.3565, 0.6957], ["Tb", 0.2164, 0.1167, 0.7529], ["O", 0.7506, 0.5681, 0.36], ["Tb", 0.5357, 0.2527, 0.7867], ["O", 0.691, 0.4645, 0.7752], ["O", 0.3658, 0.2557, 0.8291], ["O", 0.0717, 0.0203, 0.4799], ["O", 0.6757, 0.3875, 0.287], ["Si", 0.0513, 0.1143, 0.2533], ["Si", 0.0778, 0.1517, 0.4531], ["Si", 0.0337, 0.9301, 0.3345], ["O", 0.9393, 0.8898, 0.3855], ["O", 0.3492, 0.5233, 0.3946], ["O", 0.7636, 0.9276, 0.3124], ["Si", 0.4372, 0.5359, 0.5925], ["O", 0.663, 0.2762, 0.4824], ["O", 0.4826, 0.125, 0.3234], ["O", 0.6346, 0.2308, 0.7124], ["O", 0.3337, 0.413, 0.5555], ["Tb", 0.0387, 0.3061, 0.7468], ["O", 0.9125, 0.6412, 0.7193], ["O", 0.76, 0.835, 0.4679], ["O", 0.1094, 0.2634, 0.5008], ["O", 0.8135, 0.9367, 0.7712], ["Tb", 0.6658, 0.1319, 0.5523], ["Si", 0.2899, 0.3429, 0.8318], ["Si", 0.3119, 0.9187, 0.7483], ["O", 0.243, 0.3668, 0.8895], ["O", 0.8501, 0.807, 0.6369], ["O", 0.673, 0.069, 0.417], ["O", 0.1925, 0.9224, 0.7149], ["Tb", 0.8169, 0.6957, 0.4328], ["O", 0.1675, 0.6546, 0.5038], ["O", 0.087, 0.4043, 0.5795], ["O", 0.9076, 0.002, 0.2292], ["Tb", 0.5198, 0.2214, 0.407], ["O", 0.5026, 0.3632, 0.4671], ["O", 0.4135, 0.9981, 0.4201], ["H", 0.2653, 0.1739, 0.2278], ["H", 0.3428, 0.5658, 0.28], ["H", 0.0833, 0.3237, 0.234], ["H", 0.4809, 0.2293, 0.2087], ["H", 0.759, 0.6325, 0.8284], ["H", 0.6469, 0.1292, 0.8533], ["H", 0.5038, 0.6846, 0.8127], ["H", 0.1632, 0.2888, 0.9025]]}, "structure_after_r2scan": {"lattice_angstrom": [[11.424, 0.0, 0.0], [-5.712, 9.894, 0.0], [0.0, 0.0, 25.623]], "sites_fractional": [["W", 0.2017, 0.6639, 0.0539], ["Se", 0.8683, 0.3304, 0.9882], ["Se", 0.8689, 0.3302, 0.1188], ["W", 0.3683, 0.9961, 0.0531], ["Se", 0.0352, 0.663, 0.9883], ["Se", 0.0347, 0.6641, 0.1189], ["W", 0.2031, 0.1634, 0.0532], ["Se", 0.8679, 0.8294, 0.9879], ["Se", 0.8686, 0.8301, 0.1185], ["W", 0.3685, 0.4967, 0.0535], ["Se", 0.0353, 0.1635, 0.9885], ["Se", 0.0351, 0.1639, 0.1173], ["W", 0.5351, 0.8299, 0.0534], ["Se", 0.2026, 0.4992, 0.9887], ["Se", 0.2018, 0.4967, 0.1189], ["W", 0.536, 0.3308, 0.054], ["Se", 0.2021, 0.9966, 0.9877], ["Se", 0.2021, 0.9958, 0.1179], ["W", 0.7018, 0.6635, 0.0535], ["Se", 0.3711, 0.3308, 0.9887], ["Se", 0.368, 0.33, 0.1187], ["W", 0.8676, 0.9957, 0.0531], ["Se", 0.5348, 0.6629, 0.9881], ["Se", 0.5352, 0.6634, 0.1188], ["W", 0.7027, 0.1632, 0.0536], ["Se", 0.3681, 0.8293, 0.9882], ["Se", 0.369, 0.8306, 0.1187], ["W", 0.8684, 0.4968, 0.0537], ["Se", 0.5359, 0.1641, 0.9885], ["Se", 0.5351, 0.1626, 0.1185], ["W", 0.035, 0.83, 0.0531], ["Se", 0.7018, 0.4967, 0.9885], ["Se", 0.7024, 0.4978, 0.1192], ["W", 0.0354, 0.3315, 0.0531], ["Se", 0.7014, 0.9965, 0.988], ["Se", 0.7022, 0.996, 0.1187], ["O", 0.2476, 0.7716, 0.7764], ["O", 0.1245, 0.6334, 0.6895], ["O", 0.7955, 0.7421, 0.8257], ["O", 0.1618, 0.9217, 0.3399], ["O", 0.0728, 0.0899, 0.3147], ["O", 0.215, 0.6595, 0.3103], ["O", 0.4196, 0.4406, 0.6424], ["Si", 0.7335, 0.5642, 0.7249], ["Si", 0.7226, 0.7849, 0.7813], ["O", 0.6806, 0.4926, 0.6681], ["Tb", 0.7666, 0.9449, 0.3936], ["O", 0.1668, 0.12, 0.2166], ["O", 0.0569, 0.0686, 0.683], ["O", 0.4594, 0.3297, 0.3386], ["Tb", 0.1849, 0.2491, 0.6296], ["O", 0.3753, 0.6475, 0.5998], ["Si", 0.7628, 0.2587, 0.6858], ["Si", 0.0005, 0.2603, 0.5497], ["O", 0.5846, 0.6278, 0.5754], ["O", 0.3777, 0.4905, 0.8075], ["O", 0.0676, 0.42, 0.3696], ["Tb", 0.7749, 0.619, 0.5914], ["O", 0.9423, 0.5277, 0.3243], ["O", 0.7301, 0.3256, 0.3761], ["Tb", 0.3353, 0.4118, 0.4729], ["O", 0.6868, 0.7205, 0.2483], ["O", 0.609, 0.6908, 0.3818], ["O", 0.2406, 0.8443, 0.6093], ["O", 0.4756, 0.8137, 0.4027], ["Si", 0.0704, 0.6512, 0.4564], ["Tb", 0.462, 0.8535, 0.644], ["Si", 0.2168, 0.6393, 0.7421], ["O", 0.662, 0.9596, 0.5908], ["Si", 0.3054, 0.9946, 0.5828], ["Si", 0.807, 0.8649, 0.267], ["Si", 0.6236, 0.3913, 0.5058], ["O", 0.6737, 0.6691, 0.7342], ["O", 0.0682, 0.2657, 0.2618], ["O", 0.5942, 0.3644, 0.5673], ["Tb", 0.5842, 0.5687, 0.3086], ["O", 0.6507, 0.1516, 0.8175], ["Tb", 0.1547, 0.6138, 0.5865], ["Si", 0.0917, 0.5663, 0.3486], ["O", 0.9748, 0.14, 0.59], ["O", 0.8953, 0.4074, 0.7014], ["O", 0.5794, 0.7769, 0.8028], ["Tb", 0.6169, 0.8051, 0.5288], ["Tb", 0.8612, 0.2982, 0.4337], ["O", 0.4687, 0.6412, 0.4744], ["Tb", 0.516, 0.2768, 0.6474], ["O", 0.9417, 0.1399, 0.4225], ["O", 0.5265, 0.9325, 0.5001], ["Tb", 0.2052, 0.3454, 0.3429], ["O", 0.438, 0.2455, 0.2391], ["O", 0.3526, 0.661, 0.7135], ["O", 0.9977, 0.8313, 0.5581], ["Si", 0.088, 0.9038, 0.5079], ["Tb", 0.6294, 0.9857, 0.7595], ["O", 0.8138, 0.1584, 0.7098], ["O", 0.2571, 0.0908, 0.613], ["O", 0.2055, 0.2356, 0.4175], ["O", 0.9286, 0.5169, 0.446], ["O", 0.0414, 0.7813, 0.4632], ["O", 0.7326, 0.2513, 0.6249], ["O", 0.9298, 0.8374, 0.2874], ["Tb", 0.8236, 0.9823, 0.6552], ["O", 0.3651, 0.4854, 0.2858], ["Si", 0.5115, 0.2593, 0.2956], ["O", 0.3472, 0.0418, 0.7902], ["O", 0.4654, 0.0661, 0.595], ["Tb", 0.0586, 0.8879, 0.6479], ["O", 0.1457, 0.6808, 0.3984], ["Si", 0.5162, 0.9535, 0.439], ["O", 0.6225, 0.8802, 0.6897], ["Si", 0.4728, 0.6663, 0.4122], ["O", 0.1389, 0.2456, 0.8028], ["O", 0.3957, 0.2684, 0.7195], ["Tb", 0.4041, 0.5005, 0.7239], ["O", 0.4341, 0.9475, 0.7153], ["Si", 0.7816, 0.4532, 0.3368], ["O", 0.8698, 0.2422, 0.5184], ["O", 0.9524, 0.5912, 0.6213], ["Tb", 0.3114, 0.8714, 0.3446], ["O", 0.2505, 0.9765, 0.5222], ["O", 0.7365, 0.5519, 0.5022], ["O", 0.1261, 0.5066, 0.775], ["Si", 0.9617, 0.565, 0.683], ["O", 0.1887, 0.3555, 0.6993], ["Tb", 0.2091, 0.1188, 0.7564], ["O", 0.7471, 0.5644, 0.3601], ["Tb", 0.5308, 0.2559, 0.7898], ["O", 0.6836, 0.4684, 0.7747], ["O", 0.3576, 0.2568, 0.83], ["O", 0.0638, 0.0192, 0.4804], ["O", 0.6735, 0.385, 0.2865], ["Si", 0.0474, 0.1113, 0.2523], ["Si", 0.0699, 0.15, 0.4531], ["Si", 0.0274, 0.9295, 0.3346], ["O", 0.9337, 0.89, 0.3858], ["O", 0.3471, 0.5234, 0.3932], ["O", 0.7552, 0.9271, 0.3115], ["Si", 0.4281, 0.5355, 0.5933], ["O", 0.6597, 0.2773, 0.4816], ["O", 0.4808, 0.1181, 0.3217], ["O", 0.6238, 0.2277, 0.714], ["O", 0.3272, 0.4145, 0.5552], ["Tb", 0.0266, 0.3046, 0.7505], ["O", 0.9016, 0.6436, 0.7175], ["O", 0.7543, 0.833, 0.4678], ["O", 0.102, 0.2619, 0.501], ["O", 0.8062, 0.9397, 0.7641], ["Tb", 0.6592, 0.1352, 0.5526], ["Si", 0.2837, 0.3457, 0.8346], ["Si", 0.303, 0.9194, 0.7498], ["O", 0.2398, 0.3672, 0.893], ["O", 0.8402, 0.8046, 0.6381], ["O", 0.6648, 0.0709, 0.4188], ["O", 0.1813, 0.9224, 0.7182], ["Tb", 0.8118, 0.6922, 0.4329], ["O", 0.1561, 0.6471, 0.5045], ["O", 0.0838, 0.3968, 0.5831], ["O", 0.9025, 0.0003, 0.2288], ["Tb", 0.5168, 0.2165, 0.4066], ["O", 0.4957, 0.3591, 0.4663], ["O", 0.4041, 0.9913, 0.4199], ["H", 0.2614, 0.1693, 0.2275], ["H", 0.3411, 0.5481, 0.2705], ["H", 0.0776, 0.3205, 0.2317], ["H", 0.4808, 0.2357, 0.2081], ["H", 0.7688, 0.6472, 0.8265], ["H", 0.6614, 0.1434, 0.8544], ["H", 0.5035, 0.69, 0.8142], ["H", 0.1607, 0.2884, 0.9062]]}, "definitions": "The barrier for holes is the channel's valence edge less the insulator's, and that for electrons is the insulator's conduction edge less the channel's. By our own rule, the glass's valence edge passes over one filled level for every 20 anions, which in oxides usually puts it 0.2 to 0.7 eV under the highest, and with nitrogen can put it further. Its conduction edge passes over up to as many empty levels that are spread over fewer than ten atoms.", "run_times": ["r²SCAN and HSE06 on the channel in our DFT code, 2 runs (3 to 12 atoms): 24 to 45 s each on 16 vCPUs (AMD EPYC, Intel Xeon).", "melt, quench and vibrations of the glass with PET-MAD, 6 runs (110 atoms): 1,655 to 3,302 s each on 4 vCPUs (AMD EPYC).", "r²SCAN relaxation of the glass in our DFT code, 6 runs (110 atoms): 213 to 869 s each on 16 vCPUs (AMD EPYC, Intel Xeon).", "levels of the glass in our DFT code, once with HSE06 and twice with dielectric-dependent PBE0, 6 runs (110 atoms): 219 to 631 s each on 16 vCPUs (AMD EPYC, Intel Xeon).", "melt and quench of the film with PET-MAD, 16 runs (133 atoms): 853 to 1,870 s each on 4 vCPUs (AMD EPYC, Intel Xeon).", "relaxation of the sheet on the film with PET-MAD and D3, 16 runs (169 atoms): 360 to 782 s each on 4 vCPUs (AMD EPYC).", "r²SCAN+rVV10 relaxation of the stack in our DFT code, 16 runs (169 atoms): 88 to 264 s each on 16 vCPUs (AMD EPYC, Intel Xeon)."]}